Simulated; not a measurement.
{"title": "Selective deposition: binding and first reactions of SiH₃Me [methylsilane] on Si₀.₅Ge₀.₅(100)-(2×1), with one Cl on each dimer atom", "notation": "A star marks what is bound to the surface. Me is methyl.", "series": [{"series": "Selective deposition: SiH₃Me [methylsilane] on each surface", "what_changes": "the surface"}, {"series": "Selective deposition: each precursor on Si₀.₅Ge₀.₅(100)-(2×1), with one Cl on each dimer atom", "what_changes": "the precursor"}], "method": {"slab": "The slab was cut from the bulk crystal, with 7 atomic layers and an H-capped back. The lowest 2 layers and their H are held. For this record DFT relaxed all but the 32 held atoms of the slab's 80 (Ge₂₈Si₂₈H₁₆Cl₈), in a periodic cell of 11.07 by 11.07 Å at 90° (1.22 nm²) that is 30 Å high.", "dft": "Plane-wave PAW DFT, with a cutoff of 510 eV (around which the plane waves fade out), a 2×2 mesh of k-points shifted from Γ by 0.5 and 0.5 of a step, Gaussian smearing of 0.01 eV and a dipole correction. Each gas is one molecule in a box, at the same cutoff. Structures were converged on r²SCAN+rVV10's own forces, to 0.03 eV/Å unless a doubt says otherwise, by our optimiser, in which a learned potential only chooses the next point. Each energy is then a single point with a search for lower electronic states, magnetic ones included. The values in HSE06-D3(BJ), optB88-vdW, rev-vdW-DF2 and ωB97M-V are such single points on r²SCAN+rVV10's structures, and not those methods' own minima or saddles.", "search_for_poses": "Poses of the whole molecule were proposed by the learned potential PET-MAD-S 1.6.0 and another learned potential, from 240 starts and by brief heating. DFT relaxed 7 of the lowest. The bound state is the lowest that stayed whole, of those and of the reactions' own starts, and a lower one may exist.", "search_for_reactions": "The sorts of reaction were chosen by rule, from the molecule's groups and the face's sites. Each was searched with the potential PET-MAD (PET-MAD-S 1.6, learned from r²SCAN without spin), with D3(BJ) added, from many docked starts at a few sites of each kind and from the lowest poses, by climbing from half-made bonds and by driving them. A second search with a learned potential proposed further paths. DFT followed the likeliest paths of the likeliest sorts, going by their tops and by how firmly their products are held. A product is its own path's, and a lower one may lie at another site. A saddle has a negative curvature in DFT, and was followed down on both sides. No barrier was searched for between the gas, the bound state and a path's own start. A lower path, or another reaction altogether, may exist.", "warnings": "The optimiser's points go through the program's interface for dynamics, which can warn of a trajectory's energy whenever the search jumps to an unrelated structure. A real change of electronic state at a given structure shows against its single point, and is then listed as a doubt.", "states": "All of these are r²SCAN+rVV10's, unless a key names another method. An atom's number is its place in the cell, and a bonded neighbour is any atom within about 1.3 times the sum of the covalent radii, which at a saddle can be a mere contact. Energies count from the surface before the step, with any arriving gas far away. An imaginary wavenumber is from DFT's curvature along a direction that the optimiser's model gave, so its size is a lower limit. Bader's charges are left out where their basins were doubtful, and on a slab with covalent bonds between like atoms, where their signs can mislead. Löwdin's are on another scale, and are too positive by the electrons that their orbitals miss, as their mean shows. A slab's gap and edges are those of the whole thin slab at its k-points, surface states and underside included, so they aren't the material's own. Those points omit Γ, so they can overstate even the slab's gap, and serve only to compare states. Where a molecule has no bound empty level, its LUMO is a state of its box. The dipole is the whole cell's, and is positive where its positive end is on top. Lists of vibrations hold the other atoms still, and so can give a smaller imaginary one. Positions are those of the molecule and the atoms that hold it, with the vacuum along +z."}, "known_errors": ["This method's transition states missed our check against measurements: r²SCAN+rVV10 put 18 of 19, mostly of small molecules on silicon and metals, lower against the gas than experiments do, and was off by 0.38 eV on average (76% of their mean size, or 3.7 decades in a rate at 250 °C), and rev-vdW-DF2 by 0.30 eV (59%). A second check judged r²SCAN+rVV10's mean errors by pass marks that we fixed beforehand. Its measurements are mostly of small molecules, and its desorptions mostly of weakly bound ones, near 200 K. The 55 free-energy barriers to desorption from metals were 22% off, mostly too high, which passes, but is no better than guessing one value for all (rev-vdW-DF2 was 30% off, mostly too low, and misses). Without Au and Ag r²SCAN+rVV10's error is 32%, which would miss. The 31 on bare oxides and graphite were 18% off, which passes (rev-vdW-DF2 was 29% off, and misses). The 20 prefactors of desorption were 1.5 decades off, mostly too high, which only just passes, but is no better than guessing one value for all. The 16 free-energy barriers to a first reaction on metals were 26% off, mostly too low, which misses (rev-vdW-DF2 was 26% off, mostly too low, and misses). The 14 free-energy barriers to a layer's decomposition on metals were 51% off, mostly too high, which misses, and is no better than guessing one value for all (rev-vdW-DF2 was 50% off, and misses). The worst was four times too high, in a perfect layer that left its fragments no free site, and 3 more layers gave no value. The 10 chances that a precursor reacts at a collision were 4.2 decades off, too high in 8, which misses, and is no better than guessing one value for all (rev-vdW-DF2 was 4.0 decades off, too high in 8, and misses). About half of those references are our estimates from the dose that saturates a face, whereas the calculation is for its best site. The 12 chances that H₂ or CH₄ reacts at a collision with a metal were 1.6 decades off, too high in 12, which passes (rev-vdW-DF2 was 1.0 decades off, too high in 10, and passes). The 43 full layers' densities were 27% off, which misses. On metals the outcome was right for 42 of 43 molecules that react on heating, and 18 of 27 that leave whole, which misses. Another 5 of its slowest cases hadn't ended. No rate was checked for a precursor of Mo, Ru or Hf, on a native oxide, or for any precursor on a layer.", "In r²SCAN+rVV10, 39 bound states moved by 0.02 eV on average (1% of the binding), and by 0.2 eV at most. The tops of 34 fastest reactions moved by 0.11 eV (11% of the barrier): four were lower by 0.1 to 0.5 eV, and three were higher, the worst by 0.8 and 1.2 eV. Once a slower reaction's top fell by 0.5 eV, which made it the fastest. Both searches share their potentials and their rules for sites, so they can miss the same path.", "Outside the rates, energies are electronic ones, extrapolated to no smearing, with no zero-point, thermal or entropy terms and no spin–orbit coupling. They hold for this slab and coverage, and the slab's size wasn't varied for this case.", "The face is one ideal slab, without steps, defects or impurities other than any that its description names, and it carries one such molecule in each cell.", "These are calculated steps on ideal slabs, and no forecast of whether or where a film grows, even where the methods agree. A rule that we built on such steps called 22 of 50 published cases of selective deposition rightly (44%), where always saying “no selectivity” gets 25."], "doubts": ["The alloy is one random arrangement, with each layer half Ge and every dimer Si–Ge, whereas Ge gathers at a real face."], "binding": {"value": {"quantity": "adsorption energy, which is negative where it binds. With its sign turned it's the barrier to desorption, if none lies in the way of adsorption", "eV": {"r²SCAN+rVV10": -0.2, "HSE06-D3(BJ)": -0.23, "optB88-vdW": -0.26, "rev-vdW-DF2": -0.18, "ωB97M-V": -0.22}, "agreement": "The slab's 5 methods with dispersion agree on the sign, and span 0.08 eV, or 40% of r²SCAN+rVV10's value."}, "relaxed_poses_above_the_lowest_in_r²SCAN+rVV10_eV": "0.00, 0.00, 0.00, 0.01, 0.01, 0.02, 0.03. These are the relaxations' own energies, before any search for a lower magnetic state.", "held_by": "no bond or hydrogen bond, going by distances", "shortest_distances_Å": {"its Si to the face's Cl": 3.7}, "states": {"the surface alone": {"bonded_neighbours_Å": {"Cl73": "Si49 2.05", "Cl80": "Ge56 2.16"}, "loewdin_charges_e": {"Cl73": -0.17, "Cl80": -0.22, "mean of all atoms": 0.04}, "gap_eV": {"r²SCAN+rVV10": 1.48, "HSE06-D3(BJ)": 1.89}, "band_edges_from_the_vacuum_eV": {"r²SCAN+rVV10": {"highest_filled": -6.31, "lowest_empty": -4.83}, "HSE06-D3(BJ)": {"highest_filled": -6.61, "lowest_empty": -4.71}}, "dipole_e_Å": -0.9}, "the free molecule": {"bonded_neighbours_Å": {"Si81": "H82 1.48, H84 1.48, H83 1.48, C85 1.87", "H86": "C85 1.09"}, "loewdin_charges_e": {"Si81": 0.74, "H86": 0.22, "mean of all atoms": 0.04}, "homo_lumo_gap_eV": {"r²SCAN+rVV10": 8.06, "HSE06-D3(BJ)": 8.33}}, "the bound molecule": {"bonded_neighbours_Å": {"Cl73": "Si49 2.05", "Cl80": "Ge56 2.16", "Si81": "H84 1.48, H83 1.49, H82 1.49, C85 1.87", "H86": "C85 1.09"}, "loewdin_charges_e": {"Cl73": -0.17, "Cl80": -0.22, "Si81": 0.72, "H86": 0.2, "mean of all atoms": 0.04}, "gap_eV": {"r²SCAN+rVV10": 1.48, "HSE06-D3(BJ)": 1.89}, "dipole_e_Å": -0.95}}, "vibrations": {"method": "r²SCAN+rVV10, harmonic, with imaginary wavenumbers written as negative", "moving_atoms": "CH6Si", "zero_point_energy_less_the_reactants_eV": 0.02, "wavenumbers_per_cm": [3115, 3110, 3027, 2217, 2210, 2206, 1451, 1449, 1272, 958, 956, 936, 882, 879, 704, 520, 516, 217, 93, 78, 52, 48, 31, 20]}, "positions_Å": "Si49 6.04 5.09 15.12; Ge56 3.27 2.18 15.11; Cl73 5.57 5.62 17.04; Cl80 2.72 2.69 17.14; Si81 4.18 6.46 20.36; H82 4.62 7.67 19.62; H83 5.30 5.47 20.32; H84 3.95 6.84 21.78; C85 2.64 5.73 19.61; H86 2.80 5.46 18.57; H87 2.32 4.84 20.15; H88 1.82 6.45 19.64"}, "reactions": [{"sort": "a swap of its H for the face's Cl", "equation": "Cl* + SiH₃Me → H* + SiH₂MeCl", "reacting_bonds": {"where_the_path's_search_began": "in place of a Cl atom bonded to one Ge", "bonds_to_form": ["Si81–Cl80", "H83–Ge56"], "bonds_to_break": ["Si81–H83"], "bonds_free_to_break_or_stay": ["Cl80–Ge56"]}, "outcome": "Two saddles were found on the path. DFT relaxed another start at this site to a minimum with the by-product still adsorbed, and that gives the products on the surface. No way to it was joined.", "values": [{"quantity": "barrier, from the bound molecule to the highest saddle", "eV": {"r²SCAN+rVV10": 1.24, "HSE06-D3(BJ)": 1.19, "optB88-vdW": 1.15, "rev-vdW-DF2": 1.13, "ωB97M-V": 1.23}, "agreement": "The slab's 5 methods with dispersion span 0.11 eV, or 9% of r²SCAN+rVV10's value."}, {"quantity": "energy of the highest saddle, from the reactants apart", "eV": {"r²SCAN+rVV10": 1.04, "HSE06-D3(BJ)": 0.95, "optB88-vdW": 0.89, "rev-vdW-DF2": 0.95, "ωB97M-V": 1.01}, "agreement": "The slab's 5 methods with dispersion agree on the sign, and span 0.15 eV, or 14% of r²SCAN+rVV10's value."}, {"quantity": "reaction energy with all the products on the surface, from the reactants apart", "eV": {"r²SCAN+rVV10": -0.55, "HSE06-D3(BJ)": -0.55, "optB88-vdW": -0.52, "rev-vdW-DF2": -0.47, "ωB97M-V": -0.61}, "agreement": "The slab's 5 methods with dispersion agree on the sign, and span 0.14 eV, or 25% of r²SCAN+rVV10's value."}, {"quantity": "reaction energy with the by-product in the gas, from the reactants apart", "eV": {"r²SCAN+rVV10": -0.35, "HSE06-D3(BJ)": -0.3, "optB88-vdW": -0.24, "rev-vdW-DF2": -0.29, "ωB97M-V": -0.38}, "agreement": "The slab's 5 methods with dispersion agree on the sign, and span 0.14 eV, or 40% of r²SCAN+rVV10's value."}, {"quantity": "desorption energy of the by-product, which includes the surface's relaxation afterwards, with no barrier searched for", "eV": {"r²SCAN+rVV10": 0.2, "HSE06-D3(BJ)": 0.25, "optB88-vdW": 0.28, "rev-vdW-DF2": 0.19, "ωB97M-V": 0.23}, "agreement": "The slab's 5 methods with dispersion agree on the sign, and span 0.09 eV, or 45% of r²SCAN+rVV10's value."}], "states": [{"state": "the path's start", "is": "a minimum", "energy_eV": -0.18, "lengths_Å": {"Si81–Cl80": 3.65, "H83–Ge56": 4.69, "Si81–H83": 1.49, "Cl80–Ge56": 2.16}, "bonded_neighbours_Å": {"Ge56": "Cl80 2.16, Si48 2.41, Si51 2.46, Ge41 2.44", "Cl80": "Ge56 2.16", "Si81": "H83 1.49, H82 1.49, H84 1.49, C85 1.87", "H83": "Si81 1.49"}, "loewdin_charges_e": {"Ge56": 0.27, "Cl80": -0.21, "Si81": 0.72, "H83": -0.1, "mean of all atoms": 0.04}, "gap_eV": {"r²SCAN+rVV10": 1.48, "HSE06-D3(BJ)": 1.89}, "dipole_e_Å": -0.94}, {"state": "saddle 1", "is": "a saddle", "energy_eV": 0.88, "lengths_Å": {"Si81–Cl80": 3.58, "H83–Ge56": 1.82, "Si81–H83": 1.57, "Cl80–Ge56": 2.84}, "angles_deg": {"H83–Si81–Cl80": 50, "Ge56–Cl80–Si81": 62, "Si81–H83–Ge56": 172, "Cl80–Ge56–H83": 71}, "imaginary_wavenumber_per_cm": 103, "bonded_neighbours_Å": {"Ge56": "H83 1.82, Si48 2.38, Si51 2.47, Ge41 2.43", "Cl80": "Si53 2.58", "Si81": "H84 1.47, H82 1.48, H83 1.57, C85 1.85", "H83": "Si81 1.57, Ge56 1.82"}, "loewdin_charges_e": {"Ge56": 0.25, "Cl80": -0.45, "Si81": 0.87, "H83": -0.13, "mean of all atoms": 0.04}, "gap_eV": {"r²SCAN+rVV10": 1.25, "HSE06-D3(BJ)": 1.69}, "dipole_e_Å": -0.4, "other_bonds_since_the_reactants": "Si53–Cl80 formed"}, {"state": "intermediate 1", "is": "a minimum", "energy_eV": 0.86, "lengths_Å": {"Si81–Cl80": 3.57, "H83–Ge56": 1.78, "Si81–H83": 1.58, "Cl80–Ge56": 3.07}, "other_bonds_since_the_reactants": "Si53–Cl80 formed"}, {"state": "saddle 2", "is": "a saddle", "energy_eV": 1.04, "lengths_Å": {"Si81–Cl80": 2.66, "H83–Ge56": 1.67, "Si81–H83": 1.7, "Cl80–Ge56": 2.93}, "angles_deg": {"H83–Si81–Cl80": 71, "Ge56–Cl80–Si81": 71, "Si81–H83–Ge56": 153, "Cl80–Ge56–H83": 64}, "imaginary_wavenumber_per_cm": 172, "bonded_neighbours_Å": {"Ge56": "H83 1.67, Si48 2.39, Si51 2.44, Ge41 2.43", "Cl80": "Si81 2.66", "Si81": "H84 1.47, H82 1.49, H83 1.70, C85 1.84, Cl80 2.66", "H83": "Ge56 1.67, Si81 1.70"}, "loewdin_charges_e": {"Ge56": 0.21, "Cl80": -0.43, "Si81": 0.9, "H83": -0.1, "mean of all atoms": 0.04}, "gap_eV": {"r²SCAN+rVV10": 1.48, "HSE06-D3(BJ)": 1.89}, "dipole_e_Å": -0.49}, {"state": "the path's end", "is": "a minimum", "energy_eV": -0.39, "lengths_Å": {"Si81–Cl80": 2.09, "H83–Ge56": 1.52, "Si81–H83": 3.14, "Cl80–Ge56": 3.44}, "bonded_neighbours_Å": {"Ge56": "H83 1.52, Si48 2.40, Si51 2.42, Ge41 2.44", "Cl80": "Si81 2.09", "Si81": "H84 1.48, H82 1.48, C85 1.85, Cl80 2.09", "H83": "Ge56 1.52"}, "loewdin_charges_e": {"Ge56": 0.07, "Cl80": -0.27, "Si81": 0.92, "H83": -0.01, "mean of all atoms": 0.04}, "gap_eV": {"r²SCAN+rVV10": 1.51, "HSE06-D3(BJ)": 1.92}, "dipole_e_Å": -0.49}, {"state": "the surface after the step", "is": "a minimum", "lengths_Å": {"H83–Ge56": 1.53}, "bonded_neighbours_Å": {"Ge56": "H83 1.53, Si48 2.40, Si51 2.45, Ge41 2.44", "H83": "Ge56 1.53"}, "loewdin_charges_e": {"Ge56": 0.06, "H83": 0.02, "mean of all atoms": 0.04}, "gap_eV": {"r²SCAN+rVV10": 1.49, "HSE06-D3(BJ)": 1.9}, "band_edges_from_the_vacuum_eV": {"r²SCAN+rVV10": {"highest_filled": -6.18, "lowest_empty": -4.69}, "HSE06-D3(BJ)": {"highest_filled": -6.47, "lowest_empty": -4.56}}, "dipole_e_Å": -0.8}, {"state": "the leaving gas", "is": "a molecule of SiCH₅Cl", "lengths_Å": {"Si81–Cl80": 2.06}, "bonded_neighbours_Å": {"Cl80": "Si81 2.06", "Si81": "H82 1.48, H84 1.48, C85 1.85, Cl80 2.06"}, "loewdin_charges_e": {"Cl80": -0.28, "Si81": 0.96, "mean of all atoms": 0.05}, "homo_lumo_gap_eV": {"r²SCAN+rVV10": 7.51, "HSE06-D3(BJ)": 7.86}}, {"state": "the products together on the surface", "bonded_neighbours_Å": {"Ge56": "H83 1.53, Si48 2.40, Si51 2.45, Ge41 2.44", "Cl80": "Si81 2.06", "Si81": "H84 1.48, H82 1.48, C85 1.85, Cl80 2.06", "H83": "Ge56 1.53"}, "loewdin_charges_e": {"Ge56": 0.06, "Cl80": -0.28, "Si81": 0.94, "H83": 0.02, "mean of all atoms": 0.04}, "gap_eV": {"r²SCAN+rVV10": 1.49, "HSE06-D3(BJ)": 1.9}, "dipole_e_Å": -0.88}], "vibrations_at_its_top": {"method": "r²SCAN+rVV10, harmonic, with imaginary wavenumbers written as negative", "moving_atoms": "CH6ClSi", "zero_point_energy_less_the_reactants_eV": -0.0, "wavenumbers_per_cm": [3152, 3109, 3018, 2293, 2161, 1677, 1444, 1426, 1268, 997, 902, 865, 834, 761, 690, 545, 524, 489, 204, 201, 157, 142, 94, 76, 52, 44, -166]}, "positions_Å": {"saddle 2": "Ge41 4.23 4.11 13.93; Si48 1.43 1.29 13.81; Si51 5.04 0.41 15.11; Ge56 3.31 2.13 15.01; Cl80 1.47 4.28 15.76; Si81 2.04 2.85 17.93; H82 2.55 1.62 18.60; H83 2.96 2.27 16.63; H84 0.57 2.75 17.89; C85 2.81 4.32 18.74; H86 3.90 4.27 18.69; H87 2.48 5.27 18.32; H88 2.52 4.27 19.80", "the surface after the step": "Ge41 4.20 4.07 13.94; Si48 1.46 1.30 13.82; Si51 4.99 0.47 15.12; Ge56 3.25 2.19 15.17; H83 2.83 2.53 16.60"}}, {"sort": "scission of its Si–H bond", "equation": "SiH₃Me → SiH₂Me* + H*", "reacting_bonds": {"where_the_path's_search_began": "with the molecule's Si brought to a Si atom bonded to one Cl, two Ge and one Si, and its H to a Ge atom bonded to one Cl, two Ge and one Si, across the bond between those", "bonds_to_form": ["Si81–Si49", "H83–Ge52"], "bonds_to_break": ["Si81–H83"], "bonds_free_to_break_or_stay": ["Si49–Ge52"]}, "outcome": "One saddle was found on the path.", "values": [{"quantity": "barrier, from the bound molecule to the highest saddle", "eV": {"r²SCAN+rVV10": 1.78, "HSE06-D3(BJ)": 1.73, "optB88-vdW": 1.67, "rev-vdW-DF2": 1.64, "ωB97M-V": 1.97}, "agreement": "The slab's 5 methods with dispersion span 0.33 eV, or 19% of r²SCAN+rVV10's value."}, {"quantity": "energy of the highest saddle, from the reactants apart", "eV": {"r²SCAN+rVV10": 1.58, "HSE06-D3(BJ)": 1.5, "optB88-vdW": 1.41, "rev-vdW-DF2": 1.46, "ωB97M-V": 1.75}, "agreement": "The slab's 5 methods with dispersion agree on the sign, and span 0.34 eV, or 22% of r²SCAN+rVV10's value."}, {"quantity": "reaction energy with all the products on the surface, from the reactants apart", "eV": {"r²SCAN+rVV10": 0.36, "HSE06-D3(BJ)": 0.22, "optB88-vdW": 0.31, "rev-vdW-DF2": 0.39, "ωB97M-V": 0.27}, "agreement": "The slab's 5 methods with dispersion agree on the sign, and span 0.17 eV, or 47% of r²SCAN+rVV10's value."}], "states": [{"state": "the saddle", "is": "a saddle", "energy_eV": 1.58, "lengths_Å": {"Si81–Si49": 2.67, "H83–Ge52": 2.08, "Si81–H83": 1.83, "Si49–Ge52": 3.09}, "angles_deg": {"H83–Si81–Si49": 36, "Ge52–Si49–Si81": 79, "Si81–H83–Ge52": 140, "Si49–Ge52–H83": 29}, "imaginary_wavenumber_per_cm": 804, "bonded_neighbours_Å": {"Si49": "H83 1.61, Cl73 2.12, Si42 2.35, Si81 2.67, Ge41 2.40", "Ge52": "Cl76 2.21, Ge44 2.44, Ge45 2.45", "Si81": "H84 1.48, H82 1.48, H83 1.83, C85 1.85, Si49 2.67", "H83": "Si49 1.61, Si81 1.83"}, "loewdin_charges_e": {"Si49": 0.47, "Ge52": 0.14, "Si81": 0.78, "H83": 0.0, "mean of all atoms": 0.04}, "gap_eV": {"r²SCAN+rVV10": 1.45, "HSE06-D3(BJ)": 1.81}, "dipole_e_Å": -0.44}, {"state": "the path's end", "is": "a minimum", "energy_eV": 0.36, "lengths_Å": {"Si81–Si49": 2.36, "H83–Ge52": 1.56, "Si81–H83": 2.64, "Si49–Ge52": 3.62}, "bonded_neighbours_Å": {"Si49": "Cl73 2.10, Si81 2.36, Si42 2.38, Ge41 2.43", "Ge52": "H83 1.56, Cl76 2.16, Ge44 2.41, Ge45 2.42", "Si81": "H84 1.48, H82 1.49, C85 1.86, Si49 2.36", "H83": "Ge52 1.56"}, "loewdin_charges_e": {"Si49": 0.33, "Ge52": 0.4, "Si81": 0.64, "H83": -0.1, "mean of all atoms": 0.04}, "gap_eV": {"r²SCAN+rVV10": 1.55, "HSE06-D3(BJ)": 1.96}, "dipole_e_Å": -0.65}]}], "rates": {"about": "Rates are by transition-state theory, from each named method's energies on r²SCAN+rVV10's structures, with a value for each temperature. The spread is the range of the methods' logarithms. rev-vdW-DF2 and optB88-vdW are close kin, so their agreement shows little. Gases are ideal, with their translation, rigid rotation, symmetry number and spin. Calculated vibrations are r²SCAN+rVV10's harmonic ones, of the whole molecule and of the surface's light atoms that it engages. A small imaginary one counts as real, and any under 50 cm⁻¹ is raised to that. Estimated vibrations come from a rule of ours, which turns a gas's rigid motions into soft vibrations and is fitted to calculated ones, so their prefactors are only typical ones. On 919 calculated states, most of them outside that fit, it misses the free energy's thermal part by 12% on average (about 13-fold in a rate at 280 °C), and by far more with bulky ligands, so it's shifted to match a like calculated state where there is one. Every site is taken to cover 0.2 nm², to match the calculated one, to ignore its neighbours and to trap each molecule that strikes it while it's empty. Desorption follows from that by detailed balance. “At once” marks a constant over kT/h, about 10¹³ s⁻¹, where this theory fails and no spread is given. A reaction's rate is how fast an unreacted site is converted for good, if that were its only reaction. A product can fall back until its by-product leaves, or until a further step uses it up, which is assumed to take a second. Only the time that a site spends unreacted is counted, so a rate can exceed that step's. The rate includes the wait for a molecule, so it can't exceed the collisions, and methods that all reach that limit may still differ on the barrier. Tunnelling, other conformers and a weakly bound molecule's free gliding are left out, so the spread isn't the whole error. These are single steps on an ideal face, and not rates of growth.", "celsius": [150, 250, 350, 450], "gas_pressure_Pa": 10, "log10_collisions_with_a_site_per_second": [4.6, 4.5, 4.5, 4.5], "the_whole_molecule": {"vibrations": "calculated", "entropy_of_adsorption_J_per_mol_K_at_250_C_and_1_bar": -117, "desorption": {"log10_rate_constant_per_second": {"r²SCAN+rVV10": ["at once", "at once", "at once", "at once"], "rev-vdW-DF2": ["at once", "at once", "at once", "at once"], "optB88-vdW": [12.6, 12.9, "at once", "at once"], "HSE06-D3(BJ)": [12.9, "at once", "at once", "at once"], "ωB97M-V": ["at once", "at once", "at once", "at once"]}}, "log10_share_of_sites_taken_if_it_did_not_react": {"r²SCAN+rVV10": [-8.8, -9.0, -9.2, -9.3], "rev-vdW-DF2": [-9.0, -9.2, -9.3, -9.4], "optB88-vdW": [-8.0, -8.4, -8.7, -8.8], "HSE06-D3(BJ)": [-8.3, -8.7, -8.9, -9.0], "ωB97M-V": [-8.5, -8.8, -9.0, -9.1], "spread": [1.0, 0.8, 0.6, 0.6]}}, "reactions": [{"equation": "Cl* + SiH₃Me → H* + SiH₂MeCl", "vibrations": "calculated", "over_its_transition_state_from_the_bound_molecule": {"log10_prefactor_per_second_at_250_C": 11.0, "arrhenius_activation_energy_eV_at_250_C": {"r²SCAN+rVV10": 1.21, "rev-vdW-DF2": 1.1, "optB88-vdW": 1.12, "HSE06-D3(BJ)": 1.15, "ωB97M-V": 1.2}, "log10_rate_constant_per_second": {"r²SCAN+rVV10": [-3.4, -0.6, 1.2, 2.6], "rev-vdW-DF2": [-2.1, 0.4, 2.1, 3.3], "optB88-vdW": [-2.3, 0.2, 1.9, 3.2], "HSE06-D3(BJ)": [-2.7, -0.1, 1.7, 3.0], "ωB97M-V": [-3.3, -0.5, 1.3, 2.6], "spread": [1.3, 1.0, 0.9, 0.7]}}, "log10_reverse_rate_constant_per_second": {"r²SCAN+rVV10": [-6.9, -3.3, -0.9, 0.9], "rev-vdW-DF2": [-4.9, -1.7, 0.5, 2.1], "optB88-vdW": [-4.7, -1.5, 0.6, 2.2], "HSE06-D3(BJ)": [-5.7, -2.4, -0.1, 1.6], "ωB97M-V": [-7.2, -3.5, -1.1, 0.7], "spread": [2.5, 2.0, 1.7, 1.5]}, "desorption_of_its_by_product": "at once", "log10_chance_that_a_colliding_molecule_reacts_before_it_leaves": {"r²SCAN+rVV10": [-16.7, -14.2, -12.4, -11.2], "rev-vdW-DF2": [-15.7, -13.3, -11.7, -10.5], "optB88-vdW": [-14.9, -12.7, -11.2, -10.1], "HSE06-D3(BJ)": [-15.6, -13.3, -11.7, -10.5], "ωB97M-V": [-16.4, -13.9, -12.2, -11.0], "spread": [1.8, 1.5, 1.2, 1.1]}, "log10_rate_per_site_per_second_if_it_were_the_only_reaction": {"r²SCAN+rVV10": [-12.1, -9.7, -8.0, -6.7], "rev-vdW-DF2": [-11.1, -8.8, -7.2, -6.1], "optB88-vdW": [-10.3, -8.2, -6.7, -5.6], "HSE06-D3(BJ)": [-11.1, -8.8, -7.2, -6.1], "ωB97M-V": [-11.8, -9.4, -7.7, -6.5], "spread": [1.8, 1.5, 1.3, 1.1]}}, {"equation": "SiH₃Me → SiH₂Me* + H*", "note": "By r²SCAN+rVV10 at 250 °C its product mostly falls back, so its rate rests on the assumed further step, and would be higher if that is quicker.", "vibrations": "calculated and estimated", "over_its_transition_state_from_the_bound_molecule": {"log10_prefactor_per_second_at_250_C": 11.0, "log10_rate_constant_per_second": {"r²SCAN+rVV10": [-10.4, -6.3, -3.5, -1.5], "rev-vdW-DF2": [-8.8, -5.0, -2.4, -0.6], "optB88-vdW": [-9.2, -5.3, -2.7, -0.8], "HSE06-D3(BJ)": [-9.9, -5.9, -3.2, -1.2], "ωB97M-V": [-12.7, -8.2, -5.1, -2.9], "spread": [3.9, 3.2, 2.7, 2.3]}}, "log10_rate_per_site_per_second_if_it_were_the_only_reaction": {"r²SCAN+rVV10": [-19.2, -16.7, -16.0, -15.5], "rev-vdW-DF2": [-18.2, -17.0, -16.3, -15.7], "optB88-vdW": [-17.4, -16.2, -15.6, -15.2], "HSE06-D3(BJ)": [-18.2, -15.4, -14.9, -14.5], "ωB97M-V": [-21.2, -17.0, -15.3, -14.9], "spread": [3.8, 1.6, 1.4, 1.2]}}]}, "run_times": ["placing of the adsorbate's starts, by geometry alone: 3 s on 4 vCPUs (Intel Xeon).", "relaxations with a learned potential, and not DFT, 2 runs (88 atoms): 1 to 17 s each on one shared H100.", "anneals by molecular dynamics, and relaxations with a learned potential, and not DFT, 3 runs (80 to 88 atoms): 32 to 53 s each on one shared H100.", "search for poses with the learned potential PET-MAD-S 1.6.0 and D3 (88 atoms): 828 s on 16 vCPUs (AMD EPYC).", "r²SCAN+rVV10 relaxation, with the learned potential PET-MAD choosing the steps, 13 runs (80 to 88 atoms): 51 to 491 s each on 16 vCPUs (AMD EPYC, Intel Xeon).", "r²SCAN+rVV10 single point, with a search for lower electronic states, 15 runs (80 to 88 atoms): 88 to 360 s each on 16 vCPUs (AMD EPYC, Intel Xeon).", "r²SCAN+rVV10 relaxation of a molecule in the DFT code, with the learned potential PET-MAD choosing the steps, 2 runs (8 atoms): 48 to 85 s each on 8 vCPUs (Intel Xeon).", "r²SCAN+rVV10 single point of a molecule in the DFT code, with a search for lower electronic states, 2 runs (8 atoms): 48 to 78 s each on 8 vCPUs (Intel Xeon).", "search for the step's paths with the learned potential PET-MAD and D3(BJ), 2 runs (88 atoms): 1,238 to 1,905 s each on 16 vCPUs (AMD EPYC, Intel Xeon).", "first guesses at the step's saddles with the learned potential PET-MAD and D3(BJ), 2 runs (88 atoms): 242 to 318 s each on 16 vCPUs (AMD EPYC).", "searches for saddles and their ends with a learned potential, and not DFT, 6 runs (88 atoms): 9 to 217 s each on one shared H100.", "turning groups about their bonds, with no energies, 2 runs: 2 to 3 s each on 4 vCPUs (AMD EPYC).", "checks of the proposed structures with the learned potential PET-MAD and D3(BJ), 2 runs (88 atoms): 83 to 98 s each on 8 vCPUs (AMD EPYC).", "r²SCAN+rVV10 search for saddles and their ends in the DFT code, with the learned potential PET-MAD choosing the steps, 2 runs (88 atoms): 762 to 3,078 s each on 32 vCPUs (AMD EPYC, Intel Xeon).", "rev-vdW-DF2 single point of a molecule in the DFT code, with a search for lower electronic states, 2 runs (8 atoms): 61 to 67 s each on 8 vCPUs (Intel Xeon).", "optB88-vdW single point of a molecule in the DFT code, with a search for lower electronic states, 2 runs (8 atoms): 48 to 63 s each on 8 vCPUs (Intel Xeon).", "HSE06-D3(BJ) single point of a molecule in the DFT code, with a search for lower electronic states, 2 runs (8 atoms): 59 to 83 s each on 8 vCPUs (Intel Xeon).", "ωB97M-V single point of a molecule in the DFT code, with a search for lower electronic states, 2 runs (8 atoms): 57 to 143 s each on 8 vCPUs (AMD EPYC, Intel Xeon).", "rev-vdW-DF2 single point, with a search for lower electronic states, 3 runs (80 to 88 atoms): 57 to 107 s each on 16 vCPUs (AMD EPYC).", "optB88-vdW single point, with a search for lower electronic states, 3 runs (80 to 88 atoms): 64 to 73 s each on 16 vCPUs (AMD EPYC).", "HSE06-D3(BJ) single point, with a search for lower electronic states, 3 runs (80 to 88 atoms): 371 to 1,556 s each on 16 vCPUs (AMD EPYC, Intel Xeon).", "ωB97M-V single point, with a search for lower electronic states, 3 runs (80 to 88 atoms): 1,913 to 2,084 s each on 16 vCPUs (AMD EPYC).", "rev-vdW-DF2 single points on 5 structures in the DFT code, with a search for lower electronic states (88 atoms): 497 s on 16 vCPUs (Intel Xeon).", "optB88-vdW single points on 5 structures in the DFT code, with a search for lower electronic states (88 atoms): 1,045 s on 16 vCPUs (Intel Xeon).", "HSE06-D3(BJ) single points on 5 structures in the DFT code, with a search for lower electronic states (88 atoms): 7,103 s on 16 vCPUs (Intel Xeon).", "ωB97M-V single points on 5 structures in the DFT code, with a search for lower electronic states (88 atoms): 13,872 s on 16 vCPUs (Intel Xeon).", "rev-vdW-DF2 single points on 3 structures in the DFT code, with a search for lower electronic states (88 atoms): 371 s on 16 vCPUs (AMD EPYC).", "optB88-vdW single points on 3 structures in the DFT code, with a search for lower electronic states (88 atoms): 189 s on 16 vCPUs (AMD EPYC).", "HSE06-D3(BJ) single points on 3 structures in the DFT code, with a search for lower electronic states (88 atoms): 1,643 s on 16 vCPUs (AMD EPYC).", "ωB97M-V single points on 3 structures in the DFT code, with a search for lower electronic states (88 atoms): 12,054 s on 16 vCPUs (Intel Xeon).", "r²SCAN+rVV10 force constants by finite differences in the DFT code, 6 runs (80 to 88 atoms): 136 to 1,763 s each on 16 vCPUs (AMD EPYC, Intel Xeon).", "r²SCAN+rVV10 force constants by finite differences in the DFT code, 2 runs (8 atoms): 175 to 513 s each on 8 vCPUs (AMD EPYC, Intel Xeon)."]}